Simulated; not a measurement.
{"material": "amorphous SiO₂/largely crystalline HfO₂ with an oxide layer of 75% In and 25% Ti", "family": "dipole layers between amorphous silica and largely crystalline hafnia", "design": {"dopant": "In", "codopant": "Ti", "share": 25}, "added_cations_1e14_per_cm2": {"In": 5.44, "Ti": 1.81}, "method": "Learned potentials made this structure. NEP89 quenched the two films, and PET-MAD relaxed them, and then, with every mass set to 25 u, melted the middle of the stack at 5000 K, held it at 3200 K for 4.5 ps, cooled it to 1400 K in 9 ps and then to 100 K, and relaxed it. r²SCAN at 500 eV (PAW, Γ point, dipole correction) then relaxed it for up to 12 steps, towards 0.12 eV/Å. Atoms tagged 0 stayed where the potentials put them, and those tagged 2 moved as one body. The undoped stacks' and crystalline oxides' values were calculated beforehand in the DFT code, with the same PAW files. A threshold shift is the vacuum step of a blank, which is the same stack with a layer of HfO₂, less this stack's.", "check_against_measurements": "This method missed its check: for six elements, differences between mean shifts were 0.32 V off, where 0.25 was allowed and predicting no change gives 0.44. That supports a large change's direction, and not its size. The other quantities are unchecked. No measured shift was compared for In. Measured with Ti alone, in other stacks: about +0.25 V for 1 nm of its oxide (Maeng et al., Applied Physics Letters 96, 082905, 2010).", "limits": "There is no silicon channel, gate metal or fixed charge, and the layer was put at the interface by hand. The potentials have no explicit long-range electrostatics. PET-MAD's energies favour large dipoles more than r²SCAN's do, so it probably exaggerates differences between layers. The slab's free faces can set its gap. The melt's height is fixed by an assumed volume for each oxide, which the added thickness mostly repeats.", "note": "This is one small glass. Its step scatters from glass to glass by 0.6 to 1.2 V, depending on the layer, so only the mean of many is a prediction. A state's shares are as the DFT code divides it among the atoms, and another division would give other shares.", "zero_of_the_shifts": "The blank only adds HfO₂ to HfO₂, which should shift nothing, yet its vacuum step lies 0.26 ± 0.05 V from that of the stack with no layer, for an unknown cause. So the zero of these shifts is unsure by about that much, and those from the blank were mostly more negative than the measured ones. This layer's mean shift is negative from the blank and positive from the stack with no layer, so the calculation doesn't show which way it moves a threshold.", "threshold_shift_of_all_cells_V": {"mean": -0.043, "standard_error": 0.065, "cells": 127, "mean_from_the_stack_with_no_layer": 0.22}, "r2SCAN": {"vacuum_step_hafnia_less_silica_eV": -1.375, "slab_gap_eV": 3.168, "highest_filled_state_shares": {"Si": 0.0, "O": 0.94, "Hf": 0.05, "Ti": 0.0, "In": 0.01}, "lowest_empty_state_shares": {"Si": 0.04, "O": 0.54, "Hf": 0.03, "Ti": 0.06, "In": 0.34}, "threshold_shift_V": -0.03, "largest_force_left_eV_per_angstrom": 0.07, "dopants": {"In": {"effective_coordination_number": 4.21, "oxygen_bond_angstrom": 2.091, "share_of_its_oxygens_on_Si": 0.35, "share_of_its_oxygens_on_Hf": 0.57}, "Ti": {"effective_coordination_number": 3.84, "oxygen_bond_angstrom": 1.836, "share_of_its_oxygens_on_Si": 0.44, "share_of_its_oxygens_on_Hf": 0.22}}, "Si_O_Si_bridges": 43, "oxygens_on_one_Si": 10, "O_O_bonds": 0}, "structure_from_the_learned_potentials": {"cell_angstrom": [10.5, 10.5, 29.0], "elements": "Si O Si O O Si Si O Si O O O O Si O Si O O O O Si O Si O O Si Si Si O O O O Si O O Si O O O Si O O O Si O Si O O O O O O O Si Si O O O O O O O Si Si Si O Si O O Si O O O Hf O O O Hf Hf O Hf O O O O O O O O O O Hf O O O Hf O O O Hf O O O O O Hf O O O Hf O Hf O Hf Hf O Hf O O O O O Hf Hf O Hf Hf O O O Hf O Hf Hf O O Hf O O O Hf O Hf Hf O O O O O O O Ti In O O In In In O O Ti In In O O", "tags": "000011000110111111111010000111101010110101001101010011001110000000001100122111212212122122211111112122112221221221221211122211112212211221222111111111111111111111111", "positions_angstrom": [[4.75, 7.036, 8.757], [2.42, 5.132, 6.011], [0.911, 1.338, 6.276], [9.968, 1.146, 5.507], [8.277, 0.519, 12.192], [7.411, 5.723, 9.443], [4.015, 5.354, 6.389], [6.361, 6.863, 8.967], [9.177, 10.267, 5.94], [10.117, 8.359, 9.689], [4.004, 2.9, 14.478], [8.077, 5.046, 8.11], [4.28, 5.052, 12.731], [4.37, 3.442, 12.972], [6.686, 4.744, 10.556], [7.362, 9.692, 12.348], [3.014, 5.071, 10.41], [9.947, 7.623, 12.186], [4.521, 0.912, 9.514], [2.186, 8.535, 9.644], [1.688, 4.677, 9.529], [4.184, 5.686, 7.998], [3.108, 8.312, 10.965], [8.884, 2.545, 8.222], [4.571, 6.675, 5.601], [6.017, 2.934, 6.364], [1.333, 4.062, 6.605], [8.336, 1.403, 10.856], [2.612, 7.165, 12.034], [7.601, 4.603, 13.233], [3.17, 9.668, 11.758], [9.097, 10.41, 7.58], [7.228, 4.318, 14.819], [2.568, 8.235, 5.62], [3.234, 2.641, 12.009], [8.727, 3.839, 7.249], [0.891, 2.348, 13.167], [7.056, 1.147, 9.885], [7.56, 3.459, 6.159], [9.116, 7.791, 10.811], [10.188, 4.301, 6.612], [8.426, 4.545, 15.913], [1.618, 2.688, 5.77], [0.97, 7.788, 8.973], [1.012, 6.138, 9.206], [1.587, 3.238, 12.052], [4.386, 8.223, 7.697], [1.779, 4.739, 12.701], [6.209, 0.022, 7.616], [9.666, 0.939, 10.052], [0.701, 8.116, 7.438], [10.209, 9.089, 5.42], [1.01, 3.532, 10.551], [2.95, 5.61, 11.956], [6.171, 10.5, 5.986], [0.667, 1.459, 7.876], [7.788, 8.707, 11.116], [5.775, 2.947, 12.296], [4.368, 7.54, 10.251], [5.818, 1.536, 5.525], [7.659, 10.104, 5.41], [1.819, 3.884, 8.126], [4.148, 8.184, 6.074], [5.887, 1.155, 8.726], [1.2, 8.951, 6.134], [4.926, 4.071, 5.972], [9.696, 1.158, 8.466], [5.078, 9.391, 5.485], [8.616, 6.356, 10.293], [7.116, 3.87, 11.859], [1.77, 10.483, 6.146], [5.759, 2.565, 7.935], [4.158, 7.795, 19.475], [4.272, 2.594, 23.166], [0.272, 9.598, 21.577], [6.674, 4.279, 19.856], [9.04, 2.641, 17.988], [5.194, 9.656, 19.449], [6.938, 7.844, 22.063], [1.269, 9.49, 17.791], [4.275, 6.093, 23.164], [3.129, 0.845, 23.587], [9.327, 7.819, 19.749], [5.571, 7.843, 23.535], [1.296, 6.173, 17.846], [0.274, 6.096, 21.577], [5.522, 9.597, 21.579], [9.372, 4.416, 19.68], [0.319, 4.344, 23.532], [8.048, 2.594, 21.774], [8.05, 6.095, 21.772], [2.533, 4.355, 18.133], [6.633, 7.836, 19.892], [5.873, 5.109, 15.182], [3.9, 5.898, 17.801], [5.187, 6.012, 19.476], [7.844, 8.978, 13.76], [1.437, 0.677, 19.877], [8.378, 4.345, 23.585], [0.037, 6.177, 19.499], [5.52, 2.596, 21.579], [3.13, 7.845, 23.587], [1.548, 4.264, 16.115], [1.409, 7.848, 19.9], [0.269, 2.593, 21.574], [9.524, 2.593, 23.162], [3.128, 4.345, 23.59], [3.785, 9.71, 17.97], [5.57, 4.343, 23.535], [9.526, 9.594, 23.165], [6.668, 0.96, 19.897], [9.523, 6.093, 23.162], [0.322, 0.846, 23.534], [7.954, 4.372, 18.182], [1.687, 4.345, 22.061], [2.8, 9.595, 21.775], [2.557, 0.829, 18.139], [5.522, 6.094, 21.578], [6.638, 9.707, 18.049], [9.18, 9.449, 17.865], [1.416, 4.49, 19.895], [8.38, 0.846, 23.59], [4.274, 9.595, 23.164], [6.937, 0.845, 22.064], [6.555, 6.033, 17.977], [0.052, 9.479, 19.486], [7.818, 7.847, 18.226], [5.335, 0.618, 15.803], [2.797, 2.595, 21.776], [2.801, 6.094, 21.775], [5.264, 2.598, 19.424], [5.57, 0.846, 23.536], [1.687, 0.844, 22.06], [2.785, 7.874, 17.901], [9.13, 6.124, 17.859], [8.049, 9.595, 21.781], [1.689, 7.844, 22.061], [4.107, 0.984, 19.607], [8.38, 7.842, 23.589], [0.321, 7.846, 23.533], [6.936, 4.344, 22.061], [6.478, 2.594, 17.717], [7.991, 0.844, 18.204], [10.434, 2.616, 19.52], [8.434, 0.615, 16.161], [6.997, 7.915, 16.248], [10.012, 7.116, 15.121], [3.857, 2.624, 17.446], [4.075, 4.234, 19.623], [3.55, 7.796, 16.11], [0.104, 9.683, 14.28], [5.315, 2.322, 16.034], [10.434, 10.297, 16.193], [1.405, 2.613, 18.227], [6.732, 2.771, 14.975], [4.459, 0.662, 11.481], [1.86, 2.584, 14.977], [5.256, 6.723, 16.163], [5.845, 10.116, 12.557], [9.423, 0.781, 19.637], [9.68, 8.272, 13.854], [10.391, 5.485, 16.165], [6.915, 9.83, 15.534], [8.329, 2.935, 11.352], [1.675, 0.977, 16.188]]}, "structure_after_r2SCAN": {"cell_angstrom": [10.5, 10.5, 29.0], "elements": "Si O Si O O Si Si O Si O O O O Si O Si O O O O Si O Si O O Si Si Si O O O O Si O O Si O O O Si O O O Si O Si O O O O O O O Si Si O O O O O O O Si Si Si O Si O O Si O O O Hf O O O Hf Hf O Hf O O O O O O O O O O Hf O O O Hf O O O Hf O O O O O Hf O O O Hf O Hf O Hf Hf O Hf O O O O O Hf Hf O Hf Hf O O O Hf O Hf Hf O O Hf O O O Hf O Hf Hf O O O O O O O Ti In O O In In In O O Ti In In O O", "tags": "000011000110111111111010000111101010110101001101010011001110000000001100122111212212122122211111112122112221221221221211122211112212211221222111111111111111111111111", "positions_angstrom": [[4.75, 7.036, 8.757], [2.42, 5.132, 6.011], [0.911, 1.338, 6.276], [9.968, 1.146, 5.507], [8.286, 0.486, 12.186], [7.386, 5.7, 9.426], [4.015, 5.354, 6.389], [6.361, 6.863, 8.967], [9.177, 10.267, 5.94], [10.096, 8.332, 9.666], [3.953, 2.758, 14.34], [8.077, 5.046, 8.11], [4.22, 5.0, 12.72], [4.26, 3.376, 12.862], [6.612, 4.696, 10.477], [7.424, 9.628, 12.342], [2.966, 5.076, 10.408], [9.977, 7.484, 12.134], [4.518, 0.903, 9.51], [2.163, 8.538, 9.681], [1.649, 4.689, 9.515], [4.184, 5.686, 7.998], [3.112, 8.302, 10.98], [8.884, 2.545, 8.222], [4.571, 6.675, 5.601], [6.017, 2.934, 6.364], [1.333, 4.062, 6.605], [8.331, 1.377, 10.859], [2.616, 7.164, 12.055], [7.39, 4.587, 13.158], [3.234, 9.656, 11.77], [9.097, 10.41, 7.58], [7.194, 4.097, 14.722], [2.568, 8.235, 5.62], [3.092, 2.658, 11.917], [8.727, 3.839, 7.249], [0.745, 2.36, 13.082], [7.045, 1.112, 9.893], [7.56, 3.459, 6.159], [9.124, 7.724, 10.786], [10.188, 4.301, 6.612], [8.428, 4.412, 15.736], [1.618, 2.688, 5.77], [0.97, 7.788, 8.973], [0.995, 6.146, 9.174], [1.476, 3.26, 11.998], [4.386, 8.223, 7.697], [1.691, 4.754, 12.674], [6.209, 0.022, 7.616], [9.664, 0.942, 10.052], [0.701, 8.116, 7.438], [10.209, 9.089, 5.42], [0.892, 3.594, 10.511], [2.893, 5.598, 11.959], [6.171, 10.5, 5.986], [0.667, 1.459, 7.876], [7.828, 8.674, 11.09], [5.651, 2.863, 12.149], [4.357, 7.527, 10.247], [5.818, 1.536, 5.525], [7.659, 10.104, 5.41], [1.819, 3.884, 8.126], [4.148, 8.184, 6.074], [5.887, 1.155, 8.726], [1.2, 8.951, 6.134], [4.926, 4.071, 5.972], [9.696, 1.158, 8.466], [5.078, 9.391, 5.485], [8.586, 6.293, 10.305], [7.002, 3.814, 11.778], [1.77, 10.483, 6.146], [5.759, 2.565, 7.935], [4.139, 7.653, 19.28], [4.244, 2.454, 22.982], [0.243, 9.458, 21.394], [6.652, 4.13, 19.686], [9.035, 2.501, 17.805], [5.177, 9.517, 19.259], [6.91, 7.704, 21.88], [1.251, 9.338, 17.605], [4.246, 5.953, 22.981], [3.1, 0.705, 23.404], [9.298, 7.671, 19.571], [5.543, 7.703, 23.352], [1.284, 6.038, 17.673], [0.246, 5.956, 21.394], [5.494, 9.457, 21.396], [9.35, 4.274, 19.506], [0.291, 4.204, 23.349], [8.02, 2.454, 21.591], [8.022, 5.955, 21.589], [2.52, 4.211, 17.96], [6.612, 7.721, 19.707], [5.79, 4.678, 15.322], [3.886, 5.75, 17.637], [5.165, 5.871, 19.31], [7.919, 8.884, 13.72], [1.421, 0.526, 19.689], [8.35, 4.205, 23.402], [0.02, 6.038, 19.324], [5.491, 2.456, 21.395], [3.102, 7.706, 23.403], [1.53, 4.139, 15.953], [1.384, 7.708, 19.723], [0.24, 2.454, 21.391], [9.495, 2.454, 22.979], [3.099, 4.205, 23.407], [3.773, 9.565, 17.78], [5.541, 4.204, 23.351], [9.498, 9.454, 22.982], [6.643, 0.812, 19.705], [9.495, 5.954, 22.979], [0.294, 0.706, 23.351], [7.939, 4.232, 18.023], [1.659, 4.205, 21.878], [2.772, 9.456, 21.592], [2.547, 0.687, 17.955], [5.494, 5.954, 21.394], [6.607, 9.567, 17.836], [9.159, 9.301, 17.7], [1.391, 4.35, 19.712], [8.352, 0.707, 23.406], [4.246, 9.455, 22.981], [6.909, 0.705, 21.881], [6.549, 5.894, 17.832], [0.034, 9.333, 19.31], [7.8, 7.7, 18.047], [5.272, 0.549, 15.68], [2.769, 2.456, 21.593], [2.773, 5.954, 21.592], [5.238, 2.465, 19.246], [5.542, 0.706, 23.353], [1.658, 0.704, 21.877], [2.774, 7.739, 17.698], [9.113, 5.979, 17.685], [8.021, 9.455, 21.598], [1.66, 7.705, 21.878], [4.088, 0.846, 19.417], [8.352, 7.702, 23.406], [0.293, 7.706, 23.35], [6.908, 4.205, 21.878], [6.478, 2.472, 17.544], [7.973, 0.72, 18.024], [10.418, 2.475, 19.338], [8.381, 0.44, 16.001], [6.92, 7.734, 16.061], [10.085, 7.172, 15.177], [3.85, 2.519, 17.284], [4.052, 4.096, 19.466], [3.539, 7.614, 15.91], [0.153, 9.637, 14.087], [5.325, 2.259, 15.864], [10.393, 10.146, 16.033], [1.394, 2.468, 18.054], [6.796, 2.522, 14.754], [4.573, 0.6, 11.467], [1.815, 2.439, 14.846], [5.223, 6.494, 16.001], [5.897, 10.021, 12.591], [9.406, 0.639, 19.451], [9.743, 8.191, 13.783], [10.388, 5.386, 16.0], [6.799, 9.685, 15.424], [8.263, 2.908, 11.353], [1.647, 0.822, 16.025]]}, "run_times": ["melt and quench of 2 cells with the learned potential PET-MAD, 64 runs (165 atoms): 2,012 to 5,506 s each on 4 vCPUs (AMD EPYC, Intel Xeon).", "r²SCAN relaxation, 127 runs (165 atoms): 102 to 1,129 s each on 16 vCPUs (AMD EPYC, Intel Xeon).", "HSE06 single point, 4 runs (165 atoms): 474 to 1,427 s each on 16 vCPUs (AMD EPYC, Intel Xeon)."]}